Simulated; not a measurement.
{"formula": "NbCoB3", "space_group": "Cmcm", "property": "Bader charges", "method": {"name": "r²SCAN, with Bader's analysis of the density", "program": "our DFT code", "known_error": "In our tests on over 100 crystals, our DFT code's and VASP's mean charges of an element differed by 0.01 e in the median, and by about 0.3 e at most, in perchlorates, where our DFT code's match a calculation with all the electrons."}, "notes": ["Sites are numbered by element in the order of the structure's list, and are given only where an element's atoms differ by 0.05 e or more.", "A Bader charge is not an oxidation state: in a salt it's usually smaller, and in an alloy it also counts how the atoms share the space.", "Our own script averages the atoms' charges, and gives any maximum of the density on a bond between two like atoms of a non-metal or metalloid to those atoms.", "Electrons between the atoms, as in an electride, count as an atom's unless the density has a maximum there.", "The remaining notes are on the crystal's structure and ground state.", "r²SCAN puts the magnetic metals Cr, Fe and Co too low in energy beside many of their compounds, so one that has been made can seem unstable, most of all where that element is among its competing phases."], "values": {"mean_charges_e": {"Nb": 1.48, "Co": 0.24, "B": -0.57}, "charges_of_unlike_sites_e": {"B1": -0.65, "B2": -0.77, "B3": -0.3}, "mean_basin_volumes_Å3": {"Nb": 10.8, "Co": 9.6, "B": 7.6}}, "structure": {"cell": {"a": 3.184, "b": 17.766, "c": 3.06}, "sites": [["Nb", "4c", 0, 0.077, 0.25], ["Co", "4c", 0, 0.7945, 0.25], ["B", "4c", 0, 0.3697, 0.25], ["B", "4c", 0, 0.4743, 0.25], ["B", "4c", 0, 0.6827, 0.25]], "relaxed_in": "r²SCAN", "starting_structure": "a calculated one, made by putting other elements into a structure from the Materials Project or the Crystallography Open Database and relaxing it with the learned potential PET-OMat"}, "ground_state": {"method": "r²SCAN", "program": "our DFT code", "energy_above_hull_meV_per_atom": 9, "magnetic_order": "none"}, "run_times": {"this_property": ["Our DFT code, r²SCAN single point with Bader charges (10 atoms, 1,056 k-points): 49 s on 4 vCPUs (AMD EPYC)."]}}